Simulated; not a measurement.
{"formula": "PdTeCl2", "space_group": "P-1", "property": "refractive index and optical absorption", "method": {"name": "r²SCAN+rVV10 by independent particles, moved to HSE06's gap, without excitons, local fields, phonons or spin–orbit coupling", "program": "dft", "known_error": "In our tests on 54 crystals with direct gaps over 1.2 eV, it missed the refractive index measured below the gap by 3% on average, while Abbe numbers were about a quarter too high, and absorption near the edge was often only half the measured."}, "notes": ["Local fields would lower the index and the absorption most for light polarised perpendicular to its layers. In our tests on four layered semiconductors, that index less the one within the layers was 0.2 to 0.6 too high, so a large birefringence may be half the real one, and a small one many times too small or of the wrong sign. If p, d or f levels of Te form a band edge, spin–orbit coupling mixes them, which can brighten a weak or forbidden transition, though not one that parity forbids, and can shrink the spread between polarisations.", "The onsets share the error of HSE06's gap. We have no test on such crystals, and in our tests on nine compounds of Pd, Pt or Ir without moments, none an oxide, fluoride or chloride, HSE06 missed the measured gap by 0.3 eV on average, either way.", "Coordinates of k are in the reciprocal axes of the conventional cell.", "The remaining notes are on the crystal's structure and ground state.", "In our tests on compounds of Rh, Ir, Pd, Pt or Au with oxygen or a halogen, the gap in r²SCAN+rVV10 was typically 30 to 50% narrower than HSE06's, which may itself be too wide."], "caution": "Some of these results are doubtful; see the notes after them.", "structure": {"cell": {"a": 3.99, "b": 6.665, "c": 7.781, "alpha": 70.73, "beta": 84.05, "gamma": 85.05}, "sites": [["Pd", "2i", 0.23, 0.2607, 0.4913], ["Te", "2i", 0.3202, 0.9922, 0.3168], ["Cl", "2i", 0.1799, 0.482, 0.69], ["Cl", "2i", 0.3085, 0.7907, 0.9375]], "relaxed_in": "r²SCAN+rVV10", "starting_structure": "a calculated one, made by putting other elements into a structure from the Materials Project or the Crystallography Open Database and relaxing it with the learned potential PET-OMat"}, "values": {"refractive_index_at_long_wavelengths": 3.0, "electronic_permittivity": 8.99, "refractive_index_at_589_nm": 4.0, "refractive_index_at_589_nm_by_polarisation": {"at 16° from c": 3.66, "at 33° from b": 3.94, "at 23° from a": 4.37}, "birefringence_at_long_wavelengths": 0.375, "birefringence_at_589_nm": 0.703, "abbe_number": null, "onset_of_direct_absorption_at_1_per_μm_eV": 1.96, "onset_above_band_gap_eV": 0.22, "onset_of_direct_absorption_at_10_per_μm_eV": 2.21, "direct_absorption_at_589_nm_per_μm": 5.6, "efficiency_of_an_ideal_solar_cell_0.5_μm_thick_by_direct_absorption_percent": 21.7}, "ground_state": {"method": "r²SCAN+rVV10", "program": "dft", "energy_above_hull_meV_per_atom": 4, "magnetic_order": "none"}, "notes_on_the_results": {"notes": ["Every transition is moved up by 0.60 eV, which makes the least direct gap 1.84 eV, as in HSE06. The band gap in HSE06 is 1.74 eV, and without phonons nothing is absorbed between the two.", "The transition across r²SCAN+rVV10's least direct gap, at a point near k = (0.18, −0.27, 0.18), is weak: its Kane energy 2|p|²/m is 0.10 eV, as a mean over polarisations. The first transition at that point whose mean Kane energy is 1 eV or more lies 0.93 eV higher.", "Some polarisation reaches 1 per μm at 1.89 eV, and at 2.11 eV all of them do, a spread of 0.22 eV. The first polarisation lies at 26° from b and the last at 47° from c, 89° apart.", "Up to 9 eV, the mean ε₂, smoothed by 0.1 eV, has peaks of 14 at 3.0 eV and 16 at 3.6 eV.", "Light of 589 nm lies above the direct gap, so the index there is the real part of a complex one, which we haven't tested and which can change fast with the wavelength. The mean index rises by 0.5007 from 656 to 486 nm, for an Abbe number of 6.0, which doesn't count, since the crystal absorbs at or near those wavelengths.", "Sunlight (AM1.5G) offers 21.4 mA/cm² above the band gap of 1.74 eV, of which a film 500 nm thick on a mirror, with no reflection at its front, absorbs 16.4 by direct transitions. With only the radiative loss of a perfect absorber with that gap, a film's efficiency would be 21.7%.", "The remaining notes are on the crystal's structure and ground state.", "Learned potentials relaxed some other structures of this formula and put them higher, and DFT didn't calculate them, so one may still be lower."]}, "run_times": {"this_property": ["HSE06 single point with band energies (8 atoms, 84 k-points, bands at 11 k-points): 19 s on 16 vCPUs (AMD EPYC).", "r²SCAN+rVV10 single point with independent-particle optics (8 atoms, 96 k-points, 95 bands, k·p interpolation between the k-points): 82 s on 4 vCPUs (Intel Xeon).", "r²SCAN+rVV10 single point with independent-particle optics (8 atoms, 96 k-points, 1 k-point for the optics, 23 empty bands): 45 s on 4 vCPUs (Intel Xeon).", "Together these used 14 vCPU-minutes."]}}